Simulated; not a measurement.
{"series": "The stacking fault on (1 1 0), with the vector 1/4[1 -1 1], in C11b conductors", "what_changes": "the conductor", "about": "These values are gathered from the members' own records, and the series may have further members that aren't given here. A pair of members is compared in the methods that have both. The methods disagree on it if two put it in opposite orders, each by more than any stated margin, and it's otherwise too close to tell if one is within that margin. Signs are counted likewise. A percentage is null where the mean size is within the margin. Agreement between methods doesn't show that they're right.", "quantities": [{"quantity": "the specific resistance at 300 K, in fΩ m²", "methods_and_checks": ["Plane-wave DFT, of a sharp fault that r²SCAN relaxed. A resistance is from the Landauer transmission, and leaves out the perfect crystals' ballistic one. We found no usable measurement of the resistance of a boundary or fault in such a compound. On elemental metals' clean boundaries this method missed its lab check, as in earlier studies, since real polycrystals resisted up to several times as much. These energies haven't been compared with measurements."], "members": [{"member": "MoSi2 (C11b)", "note": "In r²SCAN, PBEsol and LAK: a crystal has few channels. ", "r²SCAN": 44.4, "PBEsol": 36.7, "LAK": 54.7}, {"member": "WSi2 (C11b)", "note": "In r²SCAN, PBEsol, LAK and PBEsol+SOC: a crystal has few channels. ", "r²SCAN": 27.5, "PBEsol": 21.7, "LAK": 30.2, "PBEsol+SOC": 21.9}], "agreement": {"margin": 4.0, "all methods": {"on_each_member's_sign": {"agree": 2, "disagree": 0}, "on_each_pair's_order": {"agree": 1, "disagree": 0}}, "PBEsol against r²SCAN": {"on_each_member's_sign": {"agree": 2, "disagree": 0}, "on_each_pair's_order": {"agree": 1, "disagree": 0}, "mean_difference": -6.75, "mean_absolute_difference_as_percent_of_the_mean_size": 18.8, "mean_absolute_difference_in_changes_between_members_as_percent_of_their_mean_size": 11.2}, "LAK against r²SCAN": {"on_each_member's_sign": {"agree": 2, "disagree": 0}, "on_each_pair's_order": {"agree": 1, "disagree": 0}, "mean_difference": 6.5, "mean_absolute_difference_as_percent_of_the_mean_size": 18.1, "mean_absolute_difference_in_changes_between_members_as_percent_of_their_mean_size": 45.0}}}, {"quantity": "the energy, in J/m²", "methods_and_checks": ["Plane-wave DFT, of a sharp fault that r²SCAN relaxed. A resistance is from the Landauer transmission, and leaves out the perfect crystals' ballistic one. We found no usable measurement of the resistance of a boundary or fault in such a compound. On elemental metals' clean boundaries this method missed its lab check, as in earlier studies, since real polycrystals resisted up to several times as much. These energies haven't been compared with measurements."], "members": [{"member": "MoSi2 (C11b)", "note": "In r²SCAN, PBEsol and LAK: a crystal has few channels. ", "r²SCAN": 0.326, "PBEsol": 0.293, "RPBE": 0.286}, {"member": "WSi2 (C11b)", "note": "In r²SCAN, PBEsol, LAK and PBEsol+SOC: a crystal has few channels. ", "r²SCAN": 0.521, "PBEsol": 0.475, "RPBE": 0.467}], "agreement": {"margin": 0.02, "all methods": {"on_each_member's_sign": {"agree": 2, "disagree": 0}, "on_each_pair's_order": {"agree": 1, "disagree": 0}}, "PBEsol against r²SCAN": {"on_each_member's_sign": {"agree": 2, "disagree": 0}, "on_each_pair's_order": {"agree": 1, "disagree": 0}, "mean_difference": -0.0395, "mean_absolute_difference_as_percent_of_the_mean_size": 9.3, "mean_absolute_difference_in_changes_between_members_as_percent_of_their_mean_size": 6.7}, "RPBE against r²SCAN": {"on_each_member's_sign": {"agree": 2, "disagree": 0}, "on_each_pair's_order": {"agree": 1, "disagree": 0}, "mean_difference": -0.047, "mean_absolute_difference_as_percent_of_the_mean_size": 11.1, "mean_absolute_difference_in_changes_between_members_as_percent_of_their_mean_size": 7.2}}}]}